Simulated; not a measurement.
{"formula": "Mo", "space_group": "Im-3m", "property": "dilute substitutional solute", "of": {"solute": "Mn"}, "method": {"name": "r²SCAN supercell, relaxed in a fixed cell and corrected for its strain", "program": "dft", "known_error": "In pure non-magnetic metals, plain r²SCAN missed 22 measured heats of solution by 0.13 eV on average and up to 0.5, 32 changes of volume by 0.6 Å³ and up to 3.8, with transition metals' the worst, and 18 bindings with a vacancy by 0.07 eV and up to 0.2, and all three heats at saturation were 0.3 to 0.7 eV too high."}, "notes": ["One atom of Mn took the place of one of Mo in a supercell of 54 atoms that repeats every 9.5 Å, and the atoms were relaxed in the fixed cell.", "No site between the atoms was calculated. Each relaxation kept its starting symmetry, so a lower form with less would have been missed. Zero-point motion and the entropy of vibrations are left out."], "structure": {"cell": {"a": 3.151}, "sites": [["Mo", "2a", 0, 0, 0]], "relaxed_in": "r²SCAN", "starting_structure": "a measured one from the Crystallography Open Database"}, "values": {"replaces": "Mo", "heat_of_solution_from_its_element_eV": 0.28, "heat_of_solution_at_saturation_eV": 0.28, "change_of_volume_Å3_per_solute_atom": -1.9, "solute_moment_μB": 3.4}, "ground_state": {"method": "r²SCAN", "program": "dft", "energy_above_hull_meV_per_atom": 0, "magnetic_order": "none"}, "notes_on_the_results": {"notes": ["Its heat of solution is 0.28 eV, counted from antiferromagnetic δ-Mn (space group Im-3m, lower in r²SCAN than its usual form). None of the compounds of Mn that were calculated would form first, so the heat at saturation is the same. The higher that is, the less dissolves.", "Relaxing moves the nearest atoms: 14 Mo by under 0.01 Å on average. By the cell's stress and the host's bulk modulus, each atom of Mn would shrink the crystal by 1.9 Å³, or 12% of a mean atom's volume. The Mn has a moment of 3.44 μB. A real solute's may fluctuate or be screened, which this calculation can't show, and its size and heat depend on it. The cell has a net moment of 3.11 μB, along the solute's. The host's largest moments, up to 0.11 μB, are on 8 Mo at 2.7 Å and 1 Mo at 8.2 Å from the solute's site."]}, "run_times": {"this_property": ["Choice of a supercell: 3 s on 16 vCPUs (Intel Xeon).", "r²SCAN single point, 3 runs (1 atom, 24×24×24 k-mesh): 4 to 5 s each on 4 vCPUs (AMD EPYC), summing to 14 s.", "r²SCAN single point, 2 runs (54 atoms, spin-polarised): 25 s (3×3×3 k-mesh) and 98 s (256 k-points) on 16 vCPUs (AMD EPYC).", "r²SCAN relaxation in a fixed cell, 3 runs (54 atoms, 3×3×3 k-mesh): from 14 s (4 steps) to 45 s (spin-polarised, 5 steps) on 16 vCPUs (AMD EPYC), summing to 77 s.", "Together these used 55 vCPU-minutes.", "Its runs, timed or not, include those on the perfect crystal, but not any shared ones behind its elements' energies and its competing phases."]}}